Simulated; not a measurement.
{"formula": "Sc4IrCu2Ga", "space_group": "R-3m", "property": "electric field gradients and quadrupole couplings", "method": {"name": "r²SCAN", "program": "dft", "known_error": "In our tests on 74 crystals, 83 quadrupole couplings of various elements lay typically 10% from the measured ones, and within 25% four times in five, though small ones can be far off."}, "notes": ["Spin–orbit coupling is left out, which can move the gradients at and beside Ir. In our tests it moved some heavy elements' by next to nothing, and Bi's in Bi₂Se₃ by over half."], "caution": "Some of these results are doubtful; see the notes after them.", "values": {"sites": null}, "structure": {"cell": {"a": 4.603, "c": 22.639}, "sites": [["Sc", "6c", 0, 0, 0.121], ["Sc", "6c", 0, 0, 0.3717], ["Ir", "3a", 0, 0, 0], ["Cu", "6c", 0, 0, 0.2468], ["Ga", "3b", 0, 0, 0.5]], "relaxed_in": "r²SCAN", "starting_structure": "a calculated one from the Alexandria database"}, "ground_state": {"method": "r²SCAN", "program": "dft", "energy_above_hull_meV_per_atom": 0, "magnetic_order": "none"}, "notes_on_the_results": {"notes": ["The gradients are for atoms at rest. Vzz is the tensor's principal value of largest size, in 10²¹ V/m², and η its asymmetry. C_Q is the size of eQVzz/h, for ¹⁹¹Ir, which has spin 3/2 and Q = +816 mb (Stone, IAEA, INDC(NDS)-0833, 2021). A site's number counts its element's sites in the structure's order. None is given as a value, since a gradient at Ir didn't settle.", "The gradient at Ir didn't settle, since its Vzz of about −0.94 changes by 0.30 on a coarser mesh of k-points.", "Vzz at other sites: Sc1 −1.51, Sc2 +1.09, Cu −0.35, Ga −1.91.", "At another element's site that isn't called unsure, a coarser mesh of k-points may change the gradient by up to a quarter, or by 0.04 × 10²¹ V/m² where it is small."]}, "run_times": {"this_property": ["r²SCAN single point with electric field gradients (8 atoms, 2,916 k-points, 800 eV cutoff): 47 s on 16 vCPUs (AMD EPYC).", "r²SCAN single point with electric field gradients (8 atoms, 1,372 k-points, 800 eV cutoff): 97 s on 4 vCPUs (AMD EPYC).", "Together these used 19 vCPU-minutes."]}}